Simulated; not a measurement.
{"formula": "CoNi2Pd3", "space_group": "Pmmn", "property": "magnetic ground state among collinear orders", "method": {"name": "r²SCAN", "program": "dft", "known_error": "On metals of V to Ni other than oxides and halides in our tests, it told rightly whether a magnet has a net moment or is an antiferromagnet in 82 of 96, made strong magnets' net moments 14% too large on average, and gave moments to 13 of 22 that have no magnetic order. Its competing phases and elements may have used any of our builds. Put on one zero, their energies agreed within 0.13 meV per atom in nine of ten, but about one magnetic run in fifty ended in another state."}, "notes": ["The moments are spins alone, and a site's is that within a sphere whose radius is about 0.4 of its atom's shortest bond.", "A label such as Pd1 counts that element's sites, in the structure's order.", "Moments that are too large can reverse the polarisation's sign, as they do in iron.", "r²SCAN puts the magnetic metals Cr, Fe and Co too low in energy beside many of their compounds, so one that has been made can seem unstable, most of all where that element is among its competing phases.", "In our tests r²SCAN made most magnetic metals' net moments too large, a few by over half. A weak moment can be several times too large, and even a large one may not be real."], "caution": "Some of these results are doubtful; see the notes after them.", "structure": {"origin_choice": 2, "cell": {"a": 2.662, "b": 13.103, "c": 4.532}, "sites": [["Co", "2a", 0.25, 0.25, 0.219], ["Ni", "4e", 0.25, 0.5839, 0.5958], ["Pd", "2b", 0.25, 0.75, 0.294], ["Pd", "4e", 0.25, 0.0827, 0.9051]], "relaxed_in": "r²SCAN", "starting_structure": "a calculated one from the Alexandria database"}, "values": {"magnetic_order": "ferromagnetic", "kind_of_order_is_decided_in_this_method": true, "net_moment_μB_per_formula_unit": 4.68, "magnetisation_T": 0.69, "site_moments_μB": {"Co": 2.22, "Ni": 0.99, "Pd1": 0.29, "Pd2": 0.26}, "spin_polarisation_at_fermi_level_percent": -61, "list_of_orders": [{"order": "parallel spins", "energy_meV_per_magnetic_atom": 0}, {"order": "spins opposed in none of the Co–Co pairs at 2.66 Å, none of the Co–Ni pairs at 2.69 Å, all of the Ni–Ni pairs at 2.71 Å and all at 4.48 Å", "energy_meV_per_magnetic_atom": 52}, {"order": "spins opposed in none of the Co–Co pairs at 2.66 Å, none of the Co–Ni pairs at 2.69 Å, all of the Ni–Ni pairs at 2.71 Å and none at 4.48 Å", "energy_meV_per_magnetic_atom": 86}, {"order": "Co opposed to Ni (spins opposed in none of the Co–Co pairs at 2.66 Å, all of the Co–Ni pairs at 2.69 Å, none of the Ni–Ni pairs at 2.71 Å and none at 4.48 Å)", "energy_meV_per_magnetic_atom": 99}, {"order": "spins opposed in all of the Co–Co pairs at 2.66 Å, half of the Co–Ni pairs at 2.69 Å, half of the Ni–Ni pairs at 2.71 Å and half at 4.48 Å", "energy_meV_per_magnetic_atom": 133}]}, "ground_state": {"method": "r²SCAN", "program": "dft", "energy_above_hull_meV_per_atom": 91}, "notes_on_the_results": {"notes": ["By their coarse meshes of k-points, the list's energies can be several meV off.", "The polarisation is averaged over about 0.1 eV, and is negative since it favours the minority spin.", "This is the lowest state found from 17 collinear starts. The list's distances and energies, per Co or Ni atom, are from rougher runs with fewer k-points, on the structure relaxed from parallel spins. With the two compared states relaxed and with the full k-points, the best other state lies 46 meV per Co or Ni atom higher. The list leaves out further states, from +88 up."]}}